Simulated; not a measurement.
{"property": "hyperfine couplings of a paramagnetic defect, as ESR and ENDOR would see them", "host": "α-quartz SiO₂", "formula": "SiO2", "defect": "S on a site of O next to a vacancy of O", "symbol": "S_O–v_O", "charge": 1, "spin_S": "1/2", "method": "Every coupling is calculated by DFT, and not measured, in the plane-wave PAW program VASP 6.6.1 (a patched build), with the tensors as in Szász, Hornos, Marsman and Gali (Phys. Rev. B 88, 075202). Each is under its method's name: the screened hybrid HSE06; DD-PBE0, an unscreened hybrid with a share of 1/ε∞ = 0.417 of exact exchange (with ε∞ from r²SCAN in our DFT code); the meta-GGA r²SCAN; or the GGA PBEsol. With less exact exchange a trapped carrier tends to spread further. The cell has 144 sites, on r²SCAN's lattice from our DFT code, with the Γ point alone, a cutoff of 400 eV and the PAW files O, S_GW and Si_GW. The starting structure and the spin came from an earlier search over sites, shapes and spins, in r²SCAN and HSE06 in our DFT code. HSE06 relaxed it at that spin, aiming at forces under 0.05 eV/Å. Each method was then made self-consistent at that one structure and spin, from HSE06's orbitals. The contact term includes VASP's perturbative term for the core's polarisation at O, which VASP finds with a GGA's potential in every method. It leaves out the frozen core's polarisation at S and Si. The calculation is scalar-relativistic, with no spin–orbit coupling, and so has no g shift and no orbital term. It has no vibrations either. Nuclear spins, moments and abundances are from EasySpin's table, after Stone (IAEA INDC(NDS)-0658 and 0650).", "lab_check": "For nuclei other than transition-metal guests' own, the method passed its check against 73 measured couplings of 45 centres: HSE06's median error in a coupling's size was 7%, with 65 within 30%. DD-PBE0's was 7%, r²SCAN's 10% and PBEsol's 19%. HSE06's median error in 16 measured quadrupole couplings' sizes was 8%, and 58 of 71 centres had the point group of their source's model. Signs weren't checked, and many of the measured values were read from abstracts or from others' tables. Another 8 measured centres have no finished calculation.", "known_error": "In tests in HSE06 on a few centres, the largest coupling of the atom with the most spin changed by up to 7% in a cell twice as large (5 centres, in SiC, AlN, Si₃N₄ and HfO₂), by up to 3% with a higher cutoff and finer grids (9 centres), and by under 1% when relaxed further (10). In the first two of those tests, weaker couplings changed by up to 11% and 6%. All of those were at the Γ point. For five more centres in smaller cells of InGaZnO₄, In₂O₃ and ZnO, three of them at a mean-value point, the higher cutoff and finer grids changed none by over 4%. In narrower gaps the spin reaches further, and the errors are larger: for Se⁺ in Si, in PBEsol, 512 sites on a mesh changed the nearest Si's coupling by about 20%, and a weaker one by over a factor of two. Each PAW file was tested on a few small radicals or free ions, against all-electron X2C in PySCF in the same functional, with the coupling's operator by our own code. Each isotope below has VASP's error in a for the worst test with s-like spin, and for the worst with pure p or d spin, whose a comes from polarisation alone, where there was such a test. Those errors are percentages of the all-electron HSE06 value, and a positive one lies on the side away from zero. With p or d spin, much of r²SCAN's and PBEsol's difference from HSE06 in a is this error in the core's treatment, so b and the atoms' spins compare the functionals more fairly. The field gradients weren't tested in that way. Quadrupole couplings of B, Zn, Ga, Ge and In may be somewhat off. Searching 61 defects again, with three times the random moves, found a lower state at 7 of their 183 stable charges (4%).", "definitions": "Couplings are for H = S·A·I, with the state's whole spin S, and include the sign of the isotope's magnetic moment. The isotropic part a is the contact term. The axial part b is half of the dipolar principal value of largest size, so an axial tensor has a + 2b along its axis and a − b across it. At g = 2, 28.0 MHz splits a line by 1 mT. Vzz is the electric field gradient's principal value of largest size, and η is |Vxx − Vyy|/|Vzz|. In the methods other than HSE06, b and Vzz are from the principal values whose axes lie nearest to HSE06's. An atom's spin is the net spin, in electrons, of all the space that is nearer to it than to any other atom, so a vacancy's is shared among its neighbours. The parts by angular momentum are those within its PAW sphere, which misses much of a diffuse orbital and can take in some of a neighbour's. Places are in Å from the defect's middle. They and the axes are in the Cartesian frame of the primitive cell below. A small v is a vacancy.", "notes": ["In the search this charge was never the lowest, at any Fermi level in the gap, so it would be seen only out of equilibrium, as after light or irradiation."], "structure_in_HSE06": {"in_words": "One Si lies between the sites, with 4 O at 1.58 to 1.81 Å. One S lies 0.64 Å from a 2-fold site of O, with 2 Si at 2.10 Å. A 2-fold site of O is empty, 3.04 Å from the Si and 2.34 Å from the S. A 4-fold site of Si is empty, 1.42 Å from the Si and 3.00 Å from the S. The two empty sites are 1.62 Å apart. Those two atoms are 4.10 Å apart. A host's atom between the sites, with an empty site beside it, has sometimes just swung aside, with its bonds whole.", "atoms_as_element_x_y_z_spin": ["Si -0.54 1.65 1.08 0.00", "S 1.41 -1.73 -0.18 0.10", "Si 0.29 -1.57 -1.95 0.66", "O 0.98 1.23 1.18 0.00", "O -0.90 2.28 -0.32 0.01", "O -1.48 0.44 1.52 0.00", "O -0.94 2.94 2.29 0.00", "Si 1.96 -3.73 0.16 0.02"]}, "spin_on_all_atoms_by_element": {"HSE06": {"O": 0.2, "S": 0.1, "Si": 0.69}, "DD-PBE0": {"O": 0.2, "S": 0.1, "Si": 0.7}, "r²SCAN": {"O": 0.21, "S": 0.1, "Si": 0.69}, "PBEsol": {"O": 0.22, "S": 0.11, "Si": 0.67}}, "isotopes": {"³³S": {"I": "3/2", "γ/2π_MHz/T": 3.272, "Q_barn": -0.0678, "natural_abundance_percent": 0.76, "tests_on_radicals": {"with s-like spin": {"all_electron_a_in_HSE06_MHz": 230, "VASP's_error_percent": {"HSE06": 1, "r²SCAN": -3, "PBEsol": 3}}, "with pure p spin": {"all_electron_a_in_HSE06_MHz": 34.3, "VASP's_error_percent": {"HSE06": -1, "r²SCAN": -18, "PBEsol": 18}}, "VASP's_error_in_b_in_HSE06_percent": 0}}, "²⁹Si": {"I": "1/2", "γ/2π_MHz/T": -8.465, "natural_abundance_percent": 4.6832, "tests_on_radicals": {"with s-like spin": {"all_electron_a_in_HSE06_MHz": -416, "VASP's_error_percent": {"HSE06": 1, "r²SCAN": -5, "PBEsol": 2}}, "with pure p spin": {"all_electron_a_in_HSE06_MHz": -145, "VASP's_error_percent": {"HSE06": 3, "r²SCAN": -15, "PBEsol": 8}}, "VASP's_error_in_b_in_HSE06_percent": -1}}, "¹⁷O": {"I": "5/2", "γ/2π_MHz/T": -5.774, "Q_barn": -0.0256, "natural_abundance_percent": 0.038, "tests_on_radicals": {"with s-like spin": {"all_electron_a_in_HSE06_MHz": -275, "VASP's_error_percent": {"HSE06": 3, "r²SCAN": 15, "PBEsol": 6}}, "with pure p spin": {"all_electron_a_in_HSE06_MHz": -58.8, "VASP's_error_percent": {"HSE06": 5, "r²SCAN": 69, "PBEsol": 19}}, "VASP's_error_in_b_in_HSE06_percent": 2}}}, "about_the_shells": "No symmetry was imposed on the runs. The approximate point group has those of the crystal's operations that keep the nearby atoms within 0.07 Å (0.2 Å in a flexible network, if its bonds match), and the main spins and their couplings within 15%, in HSE06 or on a mesh if one was run. Spins and tensors are averaged over it, since the supercell and its k-point often have less symmetry than the defect. Where they split like nuclei by more than that, the group found is too low. A shell is the nuclei of one element that lie about as far from the defect's middle and whose principal values match within about 5% of the largest, by symmetry or by chance. Its values are their mean, and its place, neighbours and axis are those of one of them. Only the defect's own atoms, those with the most spin and the most strongly coupled are given, and none that lies nearly as close to the defect's image in the next cell. The values are for one frozen structure, whose spin can be gathered on fewer atoms than ESR finds. A real centre that hops or tunnels between like distortions shows their average, and one on another of the host's sites may differ.", "approximate_point_group": "C1", "shells": [{"nucleus": "³³S", "count": 1, "role": "the defect's own", "place_Å": "1.41 -1.73 -0.18", "from_the_nearest_atom_with_the_most_spin_Å": 2.1, "neighbours": "2 Si at 2.10 Å", "spin_on_each_atom": {"HSE06": 0.105, "DD-PBE0": 0.102, "r²SCAN": 0.103, "PBEsol": 0.109}, "spin_in_its_sphere_in_HSE06": {"s": 0.013, "p": 0.062, "d": 0.004}, "isotropic_a_MHz": {"HSE06": 62.3, "DD-PBE0": 63.0, "r²SCAN": 67.4, "PBEsol": 63.8}, "axial_b_MHz": {"HSE06": 10.8, "DD-PBE0": 10.5, "r²SCAN": 10.4, "PBEsol": 10.9}, "principal_values_in_HSE06_MHz": [83.9, 51.6, 51.4], "axis_of_b_in_HSE06": "0.86 -0.11 0.51", "quadrupole_coupling_eQVzz/h_MHz": {"HSE06": 22.1, "DD-PBE0": 22.2, "r²SCAN": 21.0, "PBEsol": 21.4}, "η_in_HSE06": 0.95}, {"nucleus": "²⁹Si", "count": 1, "role": "the defect's own", "place_Å": "-0.54 1.65 1.08", "from_the_nearest_atom_with_the_most_spin_Å": 4.5, "neighbours": "4 O at 1.58 to 1.81 Å", "spin_on_each_atom": {"HSE06": 0.001, "DD-PBE0": 0.001, "r²SCAN": 0.001, "PBEsol": 0.001}, "isotropic_a_MHz": {"HSE06": 0.04, "DD-PBE0": 0.08, "r²SCAN": -0.03, "PBEsol": -0.18}, "axial_b_MHz": {"HSE06": -0.22, "DD-PBE0": -0.22, "r²SCAN": -0.22, "PBEsol": -0.22}, "principal_values_in_HSE06_MHz": [-0.4, 0.26, 0.25], "axis_of_b_in_HSE06": "-0.09 0.69 0.72"}, {"nucleus": "²⁹Si", "count": 1, "role": "the one with the most spin in HSE06", "place_Å": "0.29 -1.57 -1.95", "neighbours": "2 O at 1.61 to 1.63 Å and 1 S at 2.10 Å", "spin_on_each_atom": {"HSE06": 0.663, "DD-PBE0": 0.676, "r²SCAN": 0.661, "PBEsol": 0.635}, "spin_in_its_sphere_in_HSE06": {"s": 0.112, "p": 0.164, "d": 0.013}, "isotropic_a_MHz": {"HSE06": -1025, "DD-PBE0": -1050, "r²SCAN": -1045, "PBEsol": -984}, "axial_b_MHz": {"HSE06": -58.9, "DD-PBE0": -60.8, "r²SCAN": -57.8, "PBEsol": -54.1}, "principal_values_in_HSE06_MHz": [-1143, -967, -965], "axis_of_b_in_HSE06": "0.74 -0.65 -0.17"}, {"nucleus": "¹⁷O", "count": 1, "place_Å": "-0.25 -3.01 -2.42", "from_the_nearest_atom_with_the_most_spin_Å": 1.61, "neighbours": "2 Si at 1.61 Å", "spin_on_each_atom": {"HSE06": 0.052, "DD-PBE0": 0.05, "r²SCAN": 0.052, "PBEsol": 0.054}, "spin_in_its_sphere_in_HSE06": {"s": 0.006, "p": 0.035}, "isotropic_a_MHz": {"HSE06": -51.2, "DD-PBE0": -52.3, "r²SCAN": -55.2, "PBEsol": -49.8}, "core's_part_of_a_in_HSE06_MHz": 5.44, "axial_b_MHz": {"HSE06": -7.99, "DD-PBE0": -7.89, "r²SCAN": -8.17, "PBEsol": -7.95}, "principal_values_in_HSE06_MHz": [-67.2, -43.8, -42.7], "axis_of_b_in_HSE06": "-0.49 0.87 0.03", "quadrupole_coupling_eQVzz/h_MHz": {"HSE06": -5.31, "DD-PBE0": -5.42, "r²SCAN": -5.09, "PBEsol": -5.02}, "η_in_HSE06": 0.1}, {"nucleus": "¹⁷O", "count": 1, "place_Å": "1.31 -1.02 -3.09", "from_the_nearest_atom_with_the_most_spin_Å": 1.63, "neighbours": "2 Si at 1.61 to 1.63 Å", "spin_on_each_atom": {"HSE06": 0.067, "DD-PBE0": 0.066, "r²SCAN": 0.068, "PBEsol": 0.07}, "spin_in_its_sphere_in_HSE06": {"s": 0.004, "p": 0.052}, "isotropic_a_MHz": {"HSE06": -35.8, "DD-PBE0": -37.5, "r²SCAN": -39.2, "PBEsol": -33.9}, "core's_part_of_a_in_HSE06_MHz": 8.92, "axial_b_MHz": {"HSE06": -11.8, "DD-PBE0": -11.7, "r²SCAN": -12.0, "PBEsol": -11.6}, "principal_values_in_HSE06_MHz": [-59.3, -24.5, -23.5], "axis_of_b_in_HSE06": "0.84 -0.34 -0.43", "quadrupole_coupling_eQVzz/h_MHz": {"HSE06": -4.83, "DD-PBE0": -4.94, "r²SCAN": -4.59, "PBEsol": -4.54}, "η_in_HSE06": 0.5}, {"nucleus": "²⁹Si", "count": 1, "place_Å": "1.96 -3.73 0.16", "from_the_nearest_atom_with_the_most_spin_Å": 3.45, "neighbours": "3 O at 1.61 to 1.62 Å and 1 S at 2.10 Å", "spin_on_each_atom": {"HSE06": 0.018, "DD-PBE0": 0.017, "r²SCAN": 0.018, "PBEsol": 0.019}, "spin_in_its_sphere_in_HSE06": {"s": 0.003, "p": 0.005, "d": 0.002}, "isotropic_a_MHz": {"HSE06": -31.7, "DD-PBE0": -29.7, "r²SCAN": -32.7, "PBEsol": -36.0}, "axial_b_MHz": {"HSE06": -2.21, "DD-PBE0": -2.18, "r²SCAN": -2.28, "PBEsol": -2.23}, "principal_values_in_HSE06_MHz": [-36.1, -29.5, -29.4], "axis_of_b_in_HSE06": "0.04 1.00 -0.05"}, {"nucleus": "¹⁷O", "count": 1, "place_Å": "-1.41 0.11 -4.06", "from_the_nearest_atom_with_the_most_spin_Å": 3.19, "neighbours": "2 Si at 1.61 to 1.62 Å", "spin_on_each_atom": {"HSE06": 0.026, "DD-PBE0": 0.025, "r²SCAN": 0.026, "PBEsol": 0.027}, "spin_in_its_sphere_in_HSE06": {"s": 0.002, "p": 0.007}, "isotropic_a_MHz": {"HSE06": -13.1, "DD-PBE0": -12.9, "r²SCAN": -15.2, "PBEsol": -14.1}, "core's_part_of_a_in_HSE06_MHz": 1.0, "axial_b_MHz": {"HSE06": -1.77, "DD-PBE0": -1.75, "r²SCAN": -1.98, "PBEsol": -1.75}, "principal_values_in_HSE06_MHz": [-16.7, -11.4, -11.3], "axis_of_b_in_HSE06": "0.45 -0.37 0.81", "quadrupole_coupling_eQVzz/h_MHz": {"HSE06": -5.44, "DD-PBE0": -5.53, "r²SCAN": -5.21, "PBEsol": -5.16}, "η_in_HSE06": 0.23}, {"nucleus": "¹⁷O", "count": 1, "place_Å": "3.44 -3.59 0.78", "from_the_nearest_atom_with_the_most_spin_Å": 4.64, "neighbours": "2 Si at 1.61 Å", "spin_on_each_atom": {"HSE06": 0.01, "DD-PBE0": 0.009, "r²SCAN": 0.011, "PBEsol": 0.012}, "spin_in_its_sphere_in_HSE06": {"s": 0.001, "p": 0.006}, "isotropic_a_MHz": {"HSE06": -13.2, "DD-PBE0": -12.4, "r²SCAN": -14.8, "PBEsol": -15.3}, "core's_part_of_a_in_HSE06_MHz": 0.75, "axial_b_MHz": {"HSE06": -1.29, "DD-PBE0": -1.21, "r²SCAN": -1.42, "PBEsol": -1.46}, "principal_values_in_HSE06_MHz": [-15.8, -12.0, -11.9], "axis_of_b_in_HSE06": "-0.62 0.76 -0.22", "quadrupole_coupling_eQVzz/h_MHz": {"HSE06": -5.4, "DD-PBE0": -5.49, "r²SCAN": -5.15, "PBEsol": -5.1}, "η_in_HSE06": 0.16}], "agreement_between_methods": {"about": "Each is against HSE06. The overlap is 1 − Σ|s − s′|/Σ(|s| + |s′|) over all atoms, and is 1 where their spins are the same. The counts and the mean are over the shells above that have a principal value of 5 MHz or more in HSE06, and the mean is of the changes' sizes, in the principal value whose axis lies nearest to that of HSE06's largest.", "DD-PBE0": {"overlap_of_the_atoms'_spins": 0.99, "shells_with_the_same_sign_of_a": "7 of 7", "same_strongest_shell": true, "mean_change_in_the_largest_principal_value_percent": 3}, "r²SCAN": {"overlap_of_the_atoms'_spins": 0.99, "shells_with_the_same_sign_of_a": "7 of 7", "same_strongest_shell": true, "mean_change_in_the_largest_principal_value_percent": 7}, "PBEsol": {"overlap_of_the_atoms'_spins": 0.97, "shells_with_the_same_sign_of_a": "7 of 7", "same_strongest_shell": true, "mean_change_in_the_largest_principal_value_percent": 6}}, "host_crystal": {"space_group": "P3_221", "primitive_cell_Å": ["4.9192 0.0000 0.0000", "-2.4596 4.2602 0.0000", "0.0000 0.0000 5.4160"], "supercell_matrix": [[-2, 1, 0], [-2, -3, 0], [2, 1, 2]], "nearest_image_Å": 13}, "run_times": ["a rough start in PBEsol or PBEsol+U, an HSE06 relaxation, and the couplings in HSE06 and then in the three other methods, in VASP (143 atoms): 5,271 s on 16 vCPUs (AMD EPYC)."]}